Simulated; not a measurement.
{"formula": "Sr3Ga2", "space_group": "I4/mmm", "property": "orbital make-up of the electronic states", "method": {"name": "r²SCAN+rVV10, with Löwdin's projections of the states", "program": "our DFT code", "known_error": "In our tests on 61 crystals, our DFT code and VASP agreed within 0.05 eV on a centre and 1 point on a share nine times in ten, but another choice of orbitals often changes a share by 10 to 60% of itself, and typically moves a centre by 0.1 eV, or by 0.3 for an early metal's d and 0.7 for a metal's p."}, "notes": ["Our DFT code projects the states on free atoms' orbitals, made orthogonal by Löwdin's method, and our own script averages over energy, so counts and shares are approximate."], "caution": "Some of these results are doubtful; see the notes after them.", "values": {"filled_shells": null, "shares_at_the_fermi_level_percent": null}, "structure": {"cell": {"a": 3.896, "c": 22.191}, "sites": [["Sr", "2a", 0, 0, 0], ["Sr", "4e", 0, 0, 0.1705], ["Ga", "4e", 0, 0, 0.4113]], "relaxed_in": "r²SCAN+rVV10", "starting_structure": "a calculated one from the Alexandria database"}, "ground_state": {"method": "r²SCAN+rVV10", "program": "our DFT code", "energy_above_hull_meV_per_atom": 68, "magnetic_order": "antiferromagnetic"}, "notes_on_the_results": {"notes": ["A run for this analysis departs from the ground state's: a moment differs by 0.24 μB. So one of the two isn't converged, or they are in different states. For that reason its figures, which follow, don't count as the crystal's values. Filled states per atom, of the shells that this analysis covers, with their centre, and in brackets their mean energies around the 10% and the 90% mark: Ga 4s, 1.7 electrons at −5.76 eV (−6.57 to −3.42); Ga 4p, 2.8 electrons at −1.17 eV (−2.71 to −0.28). Energies are from the Fermi level, and states are counted down to −17 eV. A shell may have gaps between its marks, and a little weight in a distant band can pull either one far out.", "A run for this analysis departs from the ground state's: a moment differs by 0.24 μB. So one of the two isn't converged, or they are in different states. For that reason its figures, which follow, don't count as the crystal's values. States at the Fermi level, per eV and per atom of each element: Sr 4d 0.292, Ga 4s 0.022 and Ga 4p 0.405. So the states there are 45% Sr 4d, 2% Ga 4s, 42% Ga 4p and 10% in other orbitals. The d shell of Sr is wide enough to take in part of its neighbours' states, so its share can be too high. All the states, of both spins, per eV and atom: 0.385 at the Fermi level. Below it they average 0.679 over 0.3 eV and 0.731 over 1.5 eV, and above it 0.667 and 0.705. Within 1.5 eV of the Fermi level, and averaged over about 0.1 eV, that density is highest (1.03) at −1.05 eV, and stays above half of that from −1.83 to −0.03 eV, which reaches beyond those 1.5 eV. It is lowest (0.39) at the Fermi level.", "The remaining notes are on the crystal's structure and ground state.", "Another structure of this formula, one built by analogy with a form of Eu₃Ga₂, in space group C2/c, lies 48 meV per atom below the crystal.", "Only some starts reach its moments, and DFT often gives such a metal moments that the real one lacks, so this one's may not be real."]}, "run_times": {"this_property": ["Our DFT code, r²SCAN+rVV10 single point with density of states, 8 runs (10 atoms, 12×12×12 k-mesh for the density of states, spin-polarised): from 92 s (7×7×7 k-mesh) to 9.3 min (10×10×10 k-mesh) on 16 vCPUs, summing to 34 min.", "Of these, the runs added for the analysis of the shells (methods run: r²SCAN+rVV10) used 4.6 vCPU-hours.", "Of these, the runs added for the analysis of the Fermi level (methods run: r²SCAN+rVV10) used 4.4 vCPU-hours.", "A calculation may also rest on runs that weren't added for it."]}}